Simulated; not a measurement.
{"formula": "YNi4Cd", "space_group": "F-43m", "property": "magnetic moments under pressure", "method": {"name": "r²SCAN, from cells of slightly less and more volume with the shape and atoms relaxed, at 0 K", "program": "dft", "known_error": "In our tests of r²SCAN on three strongly magnetic metals, the net moment's fall with pressure was within 12% of the measured one in two of them, but three times too small in YFe₂, and in 29 crystals whose d ln m/d ln V was 1 or more, another meta-GGA found no magnetic order in half, and typically differed by a factor of two in the rest."}, "caution": "The crystal's structure or ground state is in some doubt; see the notes after the results.", "structure": {"cell": {"a": 6.97}, "sites": [["Y", "4a", 0, 0, 0], ["Ni", "16e", 0.6238, 0.6238, 0.6238], ["Cd", "4c", 0.25, 0.25, 0.25]], "relaxed_in": "r²SCAN", "starting_structure": "a calculated one from the Open Quantum Materials Database"}, "values": {"log_moment_slope_with_log_volume": 4.69, "hydrostatic_bulk_modulus_GPa": 143}, "ground_state": {"method": "r²SCAN", "program": "dft", "energy_above_hull_meV_per_atom": 0, "magnetic_order": "ferromagnetic", "kind_of_order_is_decided_in_this_method": false}, "notes_on_the_results": {"notes": ["With 2% less and more volume (steps of 0.02 in ln V), and the shape and atoms relaxed, in the same magnetic order, the pressure changes by +2.99 and −2.74 GPa, which is a bulk modulus of 143 GPa.", "The integral of the spin density's size, which is 0.18 μB per atom, changes by −11.08% when squeezed and by +7.70% when stretched, so d ln m/d ln V is 4.69. The net moment changes by −0.061 and +0.039 μB per formula unit.", "The remaining notes are on the crystal's structure and ground state.", "The magnetic order is undecided, since the lowest states are too close to rank with confidence. DFT often gives a metal weak moments that the real one lacks, so this one's may not be real."]}, "run_times": {"this_property": ["r²SCAN relaxation in a fixed cell, 3 runs (6 atoms, 1,024 k-points, spin-polarised): from 8 s to 16 s (both of those: 3 steps) on 16 vCPUs (AMD EPYC), summing to 38 s."]}}